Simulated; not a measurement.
{"formula": "Si3N4", "space_group": "P6_3/m", "property": "point defect", "of": {"defect": "interstitial K"}, "method": {"name": "DD-RSH-CAM supercell at one k-point, with the atoms relaxed from where r²SCAN left them after a search in PBEsol, and corrected for its size, with r²SCAN's changes of energy in a larger supercell of 168 atoms", "program": "VASP 6.6.1, with our DFT code for the band gap and the permittivities, and pydefect 0.10.1 for the correction", "known_error": "This sort of defect wasn't checked systematically, but donors' levels deeper than 0.1 eV were 0.4 eV from measured ones on average, and anion vacancies' 0.2 eV; those tests had no larger supercell and no relaxation in the hybrid. This method failed a later check on impurities of many sorts, though it would have passed without the cases in Ge. It missed 6 of 24 measured levels, and we allowed at most a fifth. With each missed one put at a band edge, it was off by 19% of the gap on average, and a guess of mid-gap by 28%. That leaves out 82 more, which it hadn't settled or hadn't been run for. Of the 17 in hosts other than Ge it missed 3, and was off by 14%, against that guess's 25%."}, "notes": ["Charges from +1 to −1 were calculated, in a supercell of 84 atoms whose images lie 9.6 Å apart. There, at one mean-value k-point, away from Γ, VASP relaxed eight defect structures with PBEsol, and then, with r²SCAN, the best at each charge that the defect held. A relaxation stops, often at its first step in the second functional, once it is predicted to gain under 4 meV more in the first or 8 meV in the second, and that gain is counted. One that runs out of steps may have up to 50 meV left. The size correction (after Kumagai and Oba) uses a static permittivity of 7.7.", "Only its likeliest places were calculated, so a lower one may have been missed.", "The remaining notes are on the crystal's structure and ground state.", "The gap in r²SCAN is typically 20 to 30% too narrow, by our tests."], "caution": "Some of these results are doubtful; see the notes after them.", "structure": {"cell": {"a": 7.606, "c": 2.906}, "sites": [["Si", "6h", 0.1755, 0.4061, 0.25], ["N", "2c", "1/3", "2/3", 0.25], ["N", "6h", 0.3303, 0.2991, 0.25]], "relaxed_in": "r²SCAN", "starting_structure": "a measured one from the Crystallography Open Database"}, "values": {"stable_charges": null, "transition_levels": null}, "ground_state": {"method": "r²SCAN", "program": "our DFT code", "energy_above_hull_meV_per_atom": 0, "magnetic_order": "none"}, "notes_on_the_results": {"notes": ["VASP then relaxed the perfect cell and four of the defect's structures in DD-RSH-CAM, on the same lattice. The perfect cell's atoms moved by up to 0.01 Å, which gained 0.00 eV, and the defect's structures were given the same moves beforehand. The valence-band top is the perfect cell's highest level, moved by r²SCAN's step from its k-point to the true top. The gap of 6.92 eV is DD-RSH-CAM's by our DFT code on r²SCAN's structure, plus the 0.01 eV by which relaxing widened it at the cell's k-point. DD-RSH-CAM's share of exact exchange falls from 100% at short range to 25% at long range, which is the inverse of the crystal's electronic permittivity, and is half way between at 0.3 Å.", "With r²SCAN, VASP also relaxed the states that are stable or nearly so in a larger supercell, of 168 atoms whose images lie 13.2 Å apart, and corrected them likewise. That changed their energies by 0.00 eV at +1. DD-RSH-CAM wasn't run in that cell, and its energies at those charges are given the same changes.", "Its levels in DD-RSH-CAM aren't settled, since at a charge of 0 and −1 a carrier has a wide orbital, which in so small a cell gains up to 0.5 eV too much by exchange with itself.", "Counting from the valence-band top, the study from r²SCAN's energies, in HSE06's gap of 5.8 eV, has (+1/0) not settled.", "These further numbers aren't settled. Another state at a charge of 0 isn't counted, since a carrier is held only weakly or loosely, and a distortion that wasn't calculated might trap it. If it is counted, then by DD-RSH-CAM's own states, at +1, 0 and −1, (+1/0) lies 0.50 eV below the conduction-band bottom, (0/−1) lies 0.01 eV below the conduction-band bottom and the uncounted state at a charge of 0 misses being stable by 0.08 eV. The energy of an electron in a wide orbital depends on the cell. At its one k-point, the perfect crystal's lowest empty level lies 0.35 eV above the conduction-band bottom, and the electron gains up to 0.46 eV by exchange with itself.", "The functionals r²SCAN and HSE06 agree that this defect can turn positive (a donor level), and that it is stable at a charge of +1 and 0. A level counts here however deep it is, and needn't dope the crystal. Further charges may be stable in r²SCAN. The defect has no settled list of charges in DD-RSH-CAM. No level has a value in two of them. These results aren't independent: each hybrid starts from r²SCAN's structures and spins and tries no other charge, and r²SCAN takes HSE06's band edges.", "Across a series of dopants between the atoms in this crystal, r²SCAN, HSE06 and DD-RSH-CAM mostly agree on the trend of the levels that all three give as values. Among 9 dopants, 57 pairs of those levels have the same charges and lie at least 5% of the gap apart in some functional, and all three put 56 of these pairs in the same order. That leaves out any level that one of them doesn't settle, on which they may agree less. On whether a dopant can turn positive, negative, both or neither anywhere in the gap, they agree for 9 of the 9 whose stable charges all three give."]}, "run_times": {"this_property": ["Our DFT code, r²SCAN DFPT permittivity and Born charges with their ground state (14 atoms, 72 k-points, further k-points of its own for the field's response): 6 s on 16 vCPUs (Intel Xeon).", "Our DFT code, RPA@r²SCAN dielectric matrix at one q-point with its ground state (14 atoms, 3 k-points, 1,307 empty bands, 150 eV screening cutoff): 10 s on 16 vCPUs (AMD EPYC).", "Our DFT code, DD-RSH-CAM single point (14 atoms, 63 k-points): 14 s on 16 vCPUs (AMD EPYC).", "Our DFT code, DD-RSH-CAM's screened stand-in single point with band energies (14 atoms, 63 k-points, bands at 6 k-points): 41 s on 16 vCPUs (AMD EPYC).", "Our DFT code, r²SCAN single point (14 atoms, 72 k-points): 5 s on 4 vCPUs (AMD EPYC).", "Our DFT code, HSE06 single point with band energies (14 atoms, 63 k-points, bands at 6 k-points): 34 s on 16 vCPUs (AMD EPYC).", "Our DFT code, r²SCAN single point with band energies (14 atoms, 160 k-points, bands at 4 k-points): 6 s on 4 vCPUs (AMD EPYC).", "Our DFT code, r²SCAN DFPT Γ-point phonons, permittivity and Born charges with their ground state (14 atoms, 72 k-points, further k-points of its own for the field's response): 18 s on 16 vCPUs (AMD EPYC).", "pydefect, finite-size charge corrections, 16 runs: 2 to 5 s each on 4 vCPUs (AMD EPYC), summing to 45 s.", "Its runs, timed or not, include those on the perfect crystal, and the semilocal search for the defect's structures."]}}